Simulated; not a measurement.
{"formula": "Y2TeS", "space_group": "R-3m", "property": "band gap", "method": {"name": "HSE06, without phonons or spin–orbit coupling, but for the values that name the coupling", "program": "dft", "known_error": "In our tests HSE06 closed several narrow gaps, of up to 0.3 eV, and an optical one of 0.75 eV. A zero can also be false where the real crystal has a lower symmetry."}, "notes": ["The calculation keeps the crystal's symmetry, so it could miss a gap that needs orbitals or charges to order, or atoms to pair."], "caution": "The crystal's structure or ground state is in some doubt; see the notes after the results.", "values": {"band_gap_eV": 0.0, "band_gap_with_spin_orbit_eV": 0.0}, "structure": {"cell": {"a": 4.073, "c": 20.692}, "sites": [["Y", "6c", 0, 0, 0.2341], ["Te", "3a", 0, 0, 0], ["S", "3b", 0, 0, 0.5]], "relaxed_in": "r²SCAN+rVV10", "starting_structure": "a calculated one from the Alexandria database"}, "ground_state": {"method": "r²SCAN+rVV10", "program": "dft", "energy_above_hull_meV_per_atom": 37, "band_gap_eV": 0.0, "band_gap_with_spin_orbit_eV": 0.0, "magnetic_order": "none"}, "notes_on_the_results": {"notes": ["The valence and conduction bands overlap, by at least 0.47 eV.", "When HSE06 is made self-consistent with spin–orbit coupling, any gap is still under 0.05 eV.", "The remaining notes are on the crystal's structure and ground state.", "The crystal lies 37 meV per atom above another structure of this formula, one built by analogy with a form of Y₂CTe, in space group P6_3/mmc."]}, "run_times": {"this_property": ["HSE06 single point with band energies (4 atoms, 196 k-points, bands at 6 k-points): 9 s on 16 vCPUs (AMD EPYC).", "HSE06+SOC single point with band energies (4 atoms, 196 k-points, bands at 1 k-point): 1.9 min on 16 vCPUs (Intel Xeon).", "Together these used 32 vCPU-minutes."]}}